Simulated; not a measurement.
{"formula": "SrCuNi2F8", "space_group": "Cmmm", "property": "relaxed structure and formation energy", "method": {"name": "r²SCAN+U (U = 2.4 eV on Ni)", "program": "dft", "known_error": "On oxides and halides with a U in our tests, it missed measured formation enthalpies by 0.03 eV per atom and volumes by 1% on average. Its competing phases and elements may have used any of our builds. Put on one zero, their energies agreed within 0.13 meV per atom in nine of ten, but about one magnetic run in fifty ended in another state."}, "notes": ["A learned potential took the relaxation's first steps, and DFT finished it. No distortion of lower symmetry was looked for, except any that an order of spins or orbitals brings, so the crystal may be unstable against one.", "The hull is built from a list of measured and predicted phases of these elements, in the same method. Most of those were relaxed by a learned potential and then loosely by DFT, which in a few left the potential's cell as it was.", "The energies of the metals with a U, and of O₂, F₂ and Cl₂, each have a shift that is fitted to measured formation enthalpies.", "In our tests on fluorides of Cr and Co, the method favoured the metal's higher valence by about 0.2 eV per metal atom, which bears on the energy above the hull.", "A label such as F1 counts that element's sites, in the structure's order.", "The formation energy is relative to fcc Sr (ferromagnetic in r²SCAN, unlike the real metal; the moments lower that metal by about 8 meV per Sr atom), fcc Cu, Ni's fitted energy and F₂'s fitted energy.", "Our list of phases has no other structure of this formula, so none was compared.", "Its gap is called direct or indirect in the zone of the magnetic cell, which is twice as large as the crystal's primitive cell and folds its bands.", "r²SCAN+U can choose the wrong magnetic order, or give one to a crystal that really has none."], "caution": "Some of these results are doubtful; see the notes after them.", "values": {"formation_energy_eV_per_atom": -2.591, "energy_above_hull_meV_per_atom": 98, "band_gap_eV": 1.32, "gap_is_direct": true, "least_direct_gap_eV": 1.32, "density_g_per_cm3": 4.43, "volume_Å3_per_atom": 13.14, "magnetic_order": "antiferromagnetic", "kind_of_order_is_decided_in_this_method": true, "net_moment_μB_per_formula_unit": 0.0, "dimensions_of_bonding": 3, "is_polar": false, "nearest_neighbours_Å": {"Cu–F": 1.93, "Ni–F": 2.0, "Sr–F": 2.34}, "neighbours": {"Sr": "6 F (4 at 2.34 and 2 at 2.40 Å) [SrF₆ octahedron, angles 72 to 108°]", "Cu": "6 F (4 at 1.93 and 2 at 2.28 Å) [CuF₆ octahedron, uneven bonds]", "Ni": "6 F (2 at 2.00, 2 at 2.01 and 2 at 2.11 Å) [NiF₆ octahedron, angles 70 to 104°]", "F1": "2 Ni at 2.11 Å (110° apart) and 1 Sr at 2.40 Å", "F2": "2 Ni at 2.01 Å (98° apart) and 1 Cu at 2.28 Å", "F3": "1 Cu at 1.93 Å, 1 Ni at 2.00 Å (Cu–F–Ni 140°) and 1 Sr at 2.34 Å"}, "shortest_distances_of_other_pairs_Å": {"Ni–Ni": 3.03, "Sr–Cu": 3.24, "Cu–Ni": 3.7, "Sr–Ni": 3.79}, "lowest_mixture_of_other_formulas": [{"formula": "NiF2", "space_group": "P4_2/mnm", "share_of_atoms": 0.5, "formation_energy_eV_per_atom": -2.309, "structure_is_from": "the Materials Project"}, {"formula": "SrCuF4", "space_group": "I4/mcm", "share_of_atoms": 0.5, "formation_energy_eV_per_atom": -3.069, "structure_is_from": "the Materials Project"}], "energy_above_that_mixture_meV_per_atom": 98}, "structure": {"cell": {"a": 6.753, "b": 7.203, "c": 6.486}, "sites": [["Sr", "2a", 0, 0, 0], ["Cu", "2d", 0, 0, 0.5], ["Ni", "4l", 0, 0.5, 0.2667], ["F", "4i", 0, 0.3326, 0], ["F", "4j", 0, 0.3169, 0.5], ["F", "8o", 0.2044, 0, 0.2913]], "relaxed_in": "r²SCAN+U (U = 2.4 eV on Ni)", "before_relaxation": {"source": "a calculated one from the Alexandria database", "space_group": "Cmmm", "cell": {"a": 6.84, "b": 7.296, "c": 6.558}, "sites": [["Sr", "2a", 0, 0, 0], ["Cu", "2d", 0, 0, 0.5], ["Ni", "4l", 0, 0.5, 0.2673], ["F", "4i", 0, 0.3321, 0], ["F", "4j", 0, 0.3184, 0.5], ["F", "8o", 0.203, 0, 0.289]]}}, "notes_on_the_results": {"notes": ["Through its 6 F, Sr shares edges with 2 Cu, and corners with 8 Ni. Through its 6 F, Cu shares edges with 2 Sr, and corners with 8 Ni. Through its 6 F, Ni shares edges with 2 Ni, and corners with 4 Sr and 4 Cu.", "Occupations of the d shells' natural orbitals, out of 1 for each spin, with U = 2.4 eV on Ni: Ni, majority 1.00 × 4, 0.99 and minority 1.00 × 3, 0.10 × 2.", "The crystal has moments on Cu, which has no U, and in our tests on such compounds the gap in r²SCAN+U was typically a third of HSE06's."]}, "run_times": {"relaxation_and_ground_state": ["The learned potential PET-OMat, first guess at the structure, which DFT may not use (12 atoms): 7 s on 4 vCPUs (Intel Xeon).", "r²SCAN+U single point, 18 runs: from 8 s (12 atoms, 72 k-points, light settings) to 36 s (12 atoms, 256 k-points, spin-polarised) on 4 vCPUs (AMD EPYC), summing to 6.5 min.", "r²SCAN+U single point, 4 runs (24 atoms, spin-polarised): from 10 s (32 k-points, light settings) to 19 s (128 k-points) on 16 vCPUs (AMD EPYC), summing to 59 s.", "r²SCAN+U relaxation, 4 runs (spin-polarised): from 8 s (12 atoms, 72 k-points, 6 steps) to 21 s (24 atoms, 32 k-points, 5 steps) on 16 vCPUs (AMD EPYC), summing to 55 s.", "r²SCAN+U single point with band energies, 3 runs (24 atoms, 128 k-points, spin-polarised): from 23 s (bands at 17 k-points) to 31 s (bands at 57 k-points) on 16 vCPUs (AMD EPYC), summing to 83 s.", "Together these used 79 vCPU-minutes."]}}